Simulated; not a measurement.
{"formula": "K2SrInCl5", "space_group": "Cmc2_1", "property": "electric field gradients and quadrupole couplings", "method": {"name": "r²SCAN+rVV10", "program": "dft", "known_error": "In our tests on 74 crystals, 83 quadrupole couplings of various elements lay typically 10% from the measured ones, and within 25% four times in five, though small ones can be far off."}, "notes": ["The gradients are for atoms at rest. Vzz is the tensor's principal value of largest size. A coupling is the size of eQVzz/h, for the isotope's tabulated quadrupole moment Q (Stone, IAEA, INDC(NDS)-0833, 2021). A site's number counts its element's sites in the structure's order.", "Spin–orbit coupling is left out, which can move the gradients at and beside In. In our tests it moved some heavy elements' by next to nothing, and Bi's in Bi₂Se₃ by over half.", "The remaining notes are on the crystal's structure and ground state.", "The gap of a halide in r²SCAN+rVV10 is typically 25 to 35% too narrow, by our tests."], "caution": "Some of these results are doubtful; see the notes after them.", "values": {"sites": {"K1": {"Vzz_1e21_V_per_m2": 1.52, "asymmetry": 0.47, "isotope": "39K", "quadrupole_coupling_size_MHz": 2.21, "highest_NQR_line_MHz": 1.15}, "K2": {"Vzz_1e21_V_per_m2": -0.61, "asymmetry": 0.43, "isotope": "39K", "quadrupole_coupling_size_MHz": 0.886, "highest_NQR_line_MHz": 0.457}, "Sr": {"Vzz_1e21_V_per_m2": 2.16, "asymmetry": 0.33, "isotope": "87Sr", "quadrupole_coupling_size_MHz": 15.9, "highest_NQR_line_MHz": 2.62}, "In": {"Vzz_1e21_V_per_m2": 5.24, "asymmetry": 0.85, "isotope": "115In", "quadrupole_coupling_size_MHz": 97.8, "highest_NQR_line_MHz": 15.3}, "Cl1": {"Vzz_1e21_V_per_m2": 1.58, "asymmetry": 0.51, "Vzz_axis": "at 61° to its shortest bond (to Sr)", "isotope": "35Cl", "quadrupole_coupling_size_MHz": 3.12, "highest_NQR_line_MHz": 1.63}, "Cl2": {"Vzz_1e21_V_per_m2": -1.84, "asymmetry": 0.71, "Vzz_axis": "towards a neighbouring K", "isotope": "35Cl", "quadrupole_coupling_size_MHz": 3.63, "highest_NQR_line_MHz": 1.96}, "Cl3": {"Vzz_1e21_V_per_m2": -1.31, "asymmetry": 0.27, "Vzz_axis": "along b", "isotope": "35Cl", "quadrupole_coupling_size_MHz": 2.58, "highest_NQR_line_MHz": 1.3}, "Cl4": {"Vzz_1e21_V_per_m2": 4.92, "asymmetry": 0.15, "Vzz_axis": "towards a neighbouring In", "isotope": "35Cl", "quadrupole_coupling_size_MHz": 9.72, "highest_NQR_line_MHz": 4.88}, "Cl5": {"Vzz_1e21_V_per_m2": 0.55, "asymmetry": 0.17, "Vzz_axis": "at 45° to its shortest bond (to K)", "isotope": "35Cl", "quadrupole_coupling_size_MHz": 1.09, "highest_NQR_line_MHz": 0.55}}}, "structure": {"cell": {"a": 4.255, "b": 17.814, "c": 15.979}, "sites": [["K", "4a", 0, 0.0419, 0], ["K", "4a", 0, 0.1636, 0.4191], ["Sr", "4a", 0, 0.2678, 0.6392], ["In", "4a", 0, 0.4425, 0.2348], ["Cl", "4a", 0, 0.1083, 0.6091], ["Cl", "4a", 0, 0.2242, 0.0116], ["Cl", "4a", 0, 0.2497, 0.2561], ["Cl", "4a", 0, 0.4272, 0.6355], ["Cl", "4a", 0, 0.4568, 0.8974]], "relaxed_in": "r²SCAN+rVV10", "starting_structure": "a calculated one from the Alexandria database"}, "ground_state": {"method": "r²SCAN+rVV10", "program": "dft", "energy_above_hull_meV_per_atom": 100, "magnetic_order": "none"}, "notes_on_the_results": {"notes": ["By Löwdin's projections, Cl1's p orbital along the axis of Vzz holds 1.83 electrons, and the two across it 1.86 each on average; Cl2's p orbital along the axis of Vzz holds 1.90 electrons, and the two across it 1.86 each on average; Cl4's p orbital along the axis of Vzz holds 1.77 electrons, and the two across it 1.90 each on average. These counts move charge from anions to cations, so they compare only between sites with like neighbours, and to about 0.03 electron. In our tests an imbalance of under 0.2 electron followed the gradient poorly.", "Where the asymmetry is near 1, Vzz's sign and axis say little."]}, "run_times": {"this_property": ["r²SCAN+rVV10 single point with electric field gradients (18 atoms, 80 k-points): 18 s on 16 vCPUs (Intel Xeon).", "r²SCAN+rVV10 single point (18 atoms, 80 k-points): 64 s on 16 vCPUs (Intel Xeon).", "Together these used 22 vCPU-minutes."]}}